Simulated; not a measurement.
{"formula": "CaIrGaSn", "space_group": "Cmc2_1", "property": "electric field gradients and quadrupole couplings", "method": {"name": "r²SCAN", "program": "dft", "known_error": "These runs use's own PAW data, which differ from the ground state's."}, "notes": ["The gradients are for atoms at rest. Vzz is the tensor's principal value of largest size. A coupling is the size of eQVzz/h, for the isotope's tabulated quadrupole moment Q (Stone, IAEA, INDC(NDS)-0833, 2021).", "Spin–orbit coupling is left out, which can move the gradients at and beside Ir and Sn. In our tests it moved some heavy elements' by next to nothing, and Bi's in Bi₂Se₃ by over half."], "caution": "Some of these results are doubtful; see the notes after them.", "values": {"sites": {"Ca": {"Vzz_1e21_V_per_m2": -3.48, "asymmetry": 0.89, "isotope": "43Ca", "quadrupole_coupling_size_MHz": 3.43, "highest_NQR_line_MHz": 0.674}, "Ir": {"Vzz_1e21_V_per_m2": -8.5, "asymmetry": 0.7, "Vzz_axis": "along a", "isotope": "191Ir", "quadrupole_coupling_size_MHz": 168, "highest_NQR_line_MHz": 90.5}, "Ga": {"Vzz_1e21_V_per_m2": 8.98, "asymmetry": 0.1, "isotope": "69Ga", "quadrupole_coupling_size_MHz": 37.1, "highest_NQR_line_MHz": 18.6}, "Sn": {"Vzz_1e21_V_per_m2": 12.3, "asymmetry": 0.13}}}, "structure": {"cell": {"a": 4.271, "b": 10.607, "c": 7.288}, "sites": [["Ca", "4a", 0, 0.0697, 0], ["Ir", "4a", 0, 0.2114, 0.4776], ["Ga", "4a", 0, 0.3381, 0.7846], ["Sn", "4a", 0, 0.3621, 0.1822]], "relaxed_in": "r²SCAN", "starting_structure": "a calculated one from the Open Quantum Materials Database"}, "ground_state": {"method": "r²SCAN", "program": "dft", "energy_above_hull_meV_per_atom": 13, "magnetic_order": "none"}, "notes_on_the_results": {"notes": ["By Löwdin's projections in the DFT code, Ir's d orbitals hold 8.22 electrons, and dxy + dx²−y² − (dxz + dyz)/2 − dz² is 0.00, with z along the axis of Vzz. These counts move charge from anions to cations, so they compare only between sites with like neighbours, and to about 0.03 electron. A positive imbalance makes Vzz more positive, but uneven p orbitals, which aren't counted, often outweigh it.", "The gradient at Ir is less sure than the known error says.", "At Ca, Ga and Sn, a coarser mesh of k-points may change the gradient by up to a quarter, or by 0.04 × 10²¹ V/m² where it is small.", "Where the asymmetry is near 1, Vzz's sign and axis say little."]}, "run_times": {"this_property": ["r²SCAN single point with electric field gradients (8 atoms, 2,520 k-points): 6.6 min on 4 vCPUs (Intel Xeon).", "r²SCAN single point with electric field gradients on a coarser k-mesh as a check (8 atoms, 1,344 k-points): 1.8 min on 4 vCPUs (Intel Xeon).", "r²SCAN single point (8 atoms, 540 k-points): 48 s on 4 vCPUs (AMD EPYC).", "Together these used 37 vCPU-minutes."]}}